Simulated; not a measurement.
{"property": "binding of a point defect to a dislocation", "host": "GaAs", "host_structure": "zinc-blende", "dislocation": "Frank partial of vacancy type", "burgers_vector": "1/3⟨111⟩, 3.27 Å long", "line": "⟨110⟩", "fault_plane": "{111}", "core": "Ga core", "form": "a bonding that the learned potential proposed, split or spread over 8 Å", "defect": "Al in place of Ga", "series": ["Substitutes for Ga, and its vacancy, at the Frank partial of vacancy type (Ga core) in GaAs, by defect", "Al in place of Ga at the dislocations of GaAs, by dislocation"], "definition": "The defect's energy in the perfect crystal less that at its best place found at the core, each over the same cell without it, so that a positive value means attraction. The defect is defined by the atoms added and removed, and may take any shape. The main value has the Fermi level at the middle of each method's own gap, and on each side the charge that HSE06 makes stable there, among those found. The cores' own bands keep their filling.", "cell": "A periodic cell of 616 atoms, 16.0 Å long along the line, has two straight dislocations of opposite sign, joined by a ribbon of intrinsic stacking fault. Each lies 18 Å from the nearest other, and the cell was strained to cancel its mean stress, except along the line. The two cores are chemically unlike, and can carry opposite charges, which shifts each one's electrostatic potential. One dislocation takes the defect.", "method": "Plane-wave PAW DFT in our DFT code, at 0 K, with no vibrations or spin–orbit coupling. Every run has a cutoff of 330 eV (the middle of its fade, and below the program's default for many elements), with our DFT code's larger frozen core for As, and Gaussian smearing of 0.01 eV. r²SCAN relaxed the structures, at its own lattice. The values in HSE06 and a dielectric-dependent r²SCAN hybrid (8.6% exact exchange, which is 1/ε∞ in r²SCAN) are single points on those. Each supercell's energy follows our DFT code's search for lower electronic states, magnetic ones included. The reference is a perfect supercell of 576 atoms with the same length along the line. Forces are under 0.02 eV/Å, at the k-point (¼, ¼, ¼). Charged cells have Kumagai and Oba's correction, with r²SCAN's static permittivity (a mean of 13.7), and the two cells are aligned by the potential at the atoms farthest from the cores. A charge counts only where our own test finds its carriers bound to the defect, and not spread through the cell or along a core. A carrier that only a hybrid's own relaxation would trap is missed.", "search": "At the core the learned potential PET-MAD made 62 relaxations, from unlike sites and from random leaps. At each charge of the main search another learned potential relaxed 42 starts. DFT relaxed 19 structures: the lowest of those and some sites picked for their strain or bonding, and at other charges its own lowest and some with a bond opened. The perfect crystal was searched likewise, with 3 in DFT.", "known_errors": "This kind of calculation missed its small check against measurements. In Si, r²SCAN binds neutral O 44% and neutral B 90% more strongly than measured, and neutral Au 53% more weakly, though measurements average over sites. A weaker check of sites, mostly against images of nitride alloys, passed with 9 of 10: in eight cases in GaN, AlN and diamond (four from one experiment) r²SCAN puts the solute on the observed side of the core, as its size alone would, and in GaN it picks the dislocation that gathers more Al, but not the one that gathers more Mg. Binding energies in other hosts, and the charge levels, are unchecked. In 15 repeats, a cell with 1.8 times the atoms changed r²SCAN's binding by 0.025 eV (3%) on average, and by up to 0.08 eV (20%) for a charged dopant in GaAs. In 5, a longer line changed it by 0.016 eV (1%) on average. In 29 random cases, two searches from different seeds, one twice as wide and neither with exchanges of atoms, gave main values within 0.05 eV in 25. For a vacancy and an interstitial in SiC they differed by 0.6 and 0.7 eV (19 and 66%). In 6 cases the energy at some charge differed by over 0.1 eV, so the other charges and the levels are less sure. On 67 bindings in 14 semiconductors, r²SCAN in VASP differed by 0.024 eV (2%) on average, and at most by 0.18 eV (43%), for Cu in InP. That leaves out five in which VASP ended in another spin state, and those in which it gave no value. In 58 tests of r²SCAN, PBEsol and RPBE on small cells, these settings gave forces within 0.5% of those at 600 eV with the default cores.", "charge": {"at_the_core": 0, "in_the_perfect_crystal": 0}, "binding_energy_eV": {"r²SCAN": 0.04, "HSE06": 0.03, "dielectric-dependent r²SCAN hybrid": 0.04}, "agreement": "At least one is within 0.03 eV of zero, so the sign is unsure. They span 0.01 eV, or 27% of their mean size.", "by_charge": {"+2": {"r²SCAN at the core": "1 Ga + 3 As at 2.42–2.61 Å, 0.0 μB, but not stable while the clean core is neutral, so the core itself may hold these carriers", "r²SCAN in the perfect crystal": "leaves holes in a band"}, "+1": {"r²SCAN at the core": "leaves holes in a band", "r²SCAN in the perfect crystal": "not calculated"}, "0": {"r²SCAN at the core": "4 As at 2.46–2.54 Å, 0.0 μB", "r²SCAN in the perfect crystal": "4 As at 2.45 Å, 0.0 μB", "binding_eV": {"r²SCAN": 0.04, "HSE06": 0.03}}, "−2": {"r²SCAN at the core": "leaves electrons in a band", "r²SCAN in the perfect crystal": "leaves electrons in a band"}}, "charge_levels": {"about": "Transitions between the charges that count, in eV above the perfect crystal's valence edge, so with no shallow, hydrogen-like ones. HSE06 has only the charges that r²SCAN makes stable, or nearly so, in or near its gap, at the core or in the crystal. The core's are given only within the window in which the clean core stays neutral, as judged by the clean array's bands and by opening a bond to trap two carriers.", "r²SCAN": {"crystal's_gap": 0.96, "in_the_perfect_crystal": "none found", "window": [0.09, 0.85], "at_the_core": "none found", "binding_eV_with_the_Fermi_level_at_the_window's_ends": [0.04, 0.04]}, "HSE06": {"crystal's_gap": 1.36, "in_the_perfect_crystal": "none found", "window": [0.1, 1.22], "at_the_core": "none found", "binding_eV_with_the_Fermi_level_at_the_window's_ends": [0.03, 0.03]}}, "by_place": {"about": "r²SCAN's binding at each unlike place that it relaxed, with the charge 0 there and in the perfect crystal.", "columns": ["x from the core's middle (Å)", "y", "the clean site's volume (% over the crystal's)", "nearest atoms", "binding (eV)"], "rows": [[3.1, 2.4, 8.0, "4 As at 2.46–2.54 Å", 0.04], [5.3, -1.5, 13.6, "4 As at 2.48–2.62 Å", 0.03], [-2.4, 0.2, -3.2, "4 As at 2.38–2.52 Å", 0.02], [-6.7, 13.2, -0.2, "4 As at 2.45–2.46 Å", 0.0, "between the dislocations"], [-3.5, 3.4, -5.7, "4 As at 2.40–2.44 Å", -0.02], [0.6, -0.2, 9.4, "3 As + 1 Ga at 2.42–2.62 Å", -0.33]]}, "structures_in_r²SCAN": {"about": "Of the main states. Atoms are given in Å from the guest, with z along the line, and at the core y normal to {111}. The crystal's nearest neighbours are 2.45 Å apart. A Löwdin charge depends on its basis, and suits only a comparison of the two places.", "clean_core": {"period_ang": 8.02, "in_8.02_ang_of_line": {"rings_of_3_4_5_or_7_atoms": {"4": 2, "5": 7, "7": 6}, "atoms_without_their_four_usual_neighbours": {"As bonded to 5 Ga": 2, "Ga bonded to 3 As and 1 Ga": 6}}, "shortest_and_longest_bonds_ang": {"Ga–As": [2.38, 2.72], "Ga–Ga": [2.4, 2.47]}, "least_and_greatest_bond_angle_deg": [75, 157]}, "at_the_core": {"ang_from_the_core's_middle": 3.9, "side": "away from the extra half-plane (stretched)", "clean_site's_Voronoi_volume_percent_over_the_crystal's": 8.0, "clean_site's_neighbours": {"As": 4}, "electron's_potential_energy_at_the_clean_site_over_the_far_atoms'_eV": -0.14, "nearest_atoms": "4 As at 2.46–2.54 Å", "ang_off_its_site": 0.0, "host_atoms_that_moved_over_0.3_bonds": 0, "Lowdin_charge_e": 0.38, "moment_added_to_the_cell_muB": 0.0, "atoms": ["Al 0.00 0.00 0.00", "As -1.34 -0.49 2.01", "As -1.34 -0.49 -2.00", "As 0.28 2.48 -0.01", "As 2.19 -1.30 0.01", "Ga 0.06 -0.12 -4.01", "Ga 0.06 -0.12 4.01", "Ga 3.49 -0.48 -1.98", "Ga 2.66 3.05 -0.01", "Ga 3.49 -0.47 2.01", "Ga -2.33 -2.69 1.99", "Ga -2.33 -2.69 -2.00", "Ga -0.75 3.49 2.01", "Ga -0.75 3.49 -2.03", "Ga -3.26 0.84 2.78", "Ga -3.26 0.84 -2.78"]}, "in_the_perfect_crystal": {"nearest_atoms": "4 As at 2.45 Å", "ang_off_its_site": 0.0, "host_atoms_that_moved_over_0.3_bonds": 0, "Lowdin_charge_e": 0.36, "moment_added_to_the_cell_muB": 0.0, "relaxation_volume_from_the_cell's_pressure_ang3": 0.3, "atoms": ["Al 0.00 0.00 0.00", "As 0.00 2.45 0.00", "As -2.31 -0.82 0.00", "As 1.16 -0.82 -2.00", "As 1.16 -0.82 2.00", "Ga 1.16 -3.27 -2.01", "Ga -2.32 -3.27 0.00", "Ga 3.47 0.00 -2.01", "Ga -1.16 3.28 -2.00", "Ga -1.16 3.28 2.00", "Ga 0.00 0.00 -4.01", "Ga 1.16 -3.27 2.01", "Ga 0.00 0.00 4.01", "Ga 2.31 3.28 0.00", "Ga -3.47 0.00 -2.00", "Ga -3.47 0.00 2.00", "Ga 3.47 0.00 2.01"]}}, "run_times": ["r²SCAN relaxation of the host alone in the dipole's cell, with a search for lower electronic states, in our DFT code (616 atoms): 56 s on one H200.", "a search of a defect's sites and shapes, with the learned potential PET-MAD, 2 runs (576 to 616 atoms): 199 to 349 s each on 16 vCPUs (AMD EPYC, AMD EPYC 9755).", "r²SCAN relaxation of the defect in the dipole's cell, with a search for lower electronic states, in our DFT code, 19 runs (616 atoms): 53 to 166 s each on one H100.", "relaxations with a learned potential, and not DFT, 7 runs (576 to 616 atoms): 3 to 9 s each on one shared H100.", "r²SCAN relaxation of the host after the guest has left, in the dipole's cell, with a search for lower electronic states, in our DFT code (616 atoms): 83 s on one H100.", "HSE06 single point of the defect in the dipole's cell, with a search for lower electronic states, in our DFT code, 2 runs (616 atoms): 120 to 124 s each on one H100.", "HSE06 single point of the host alone in the dipole's cell, with a search for lower electronic states, in our DFT code (616 atoms): 108 s on one H200.", "r²SCAN relaxation of carriers that the clean core traps, in the dipole's cell, with a search for lower electronic states, in our DFT code, 2 runs (616 atoms): 59 to 102 s each on one H200.", "HSE06 single point of carriers that the clean core traps, in the dipole's cell, with a search for lower electronic states, in our DFT code (616 atoms): 102 s on one H200.", "dielectric-dependent r²SCAN hybrid single point of the defect in the dipole's cell, with a search for lower electronic states, in our DFT code (616 atoms): 150 s on one H100.", "dielectric-dependent r²SCAN hybrid single point of the host alone in the dipole's cell, with a search for lower electronic states, in our DFT code (616 atoms): 134 s on one H200.", "r²SCAN relaxation of the host alone in the perfect supercell, with a search for lower electronic states, in our DFT code (576 atoms): 41 s on one H100.", "r²SCAN relaxation of the defect in the perfect supercell, with a search for lower electronic states, in our DFT code, 3 runs (576 atoms): 44 to 63 s each on one H100.", "HSE06 single point of the defect in the perfect supercell, with a search for lower electronic states, in our DFT code (576 atoms): 97 s on one H100.", "HSE06 single point of the host alone in the perfect supercell, with a search for lower electronic states, in our DFT code (576 atoms): 87 s on one H200.", "dielectric-dependent r²SCAN hybrid single point of the defect in the perfect supercell, with a search for lower electronic states, in our DFT code (576 atoms): 128 s on one H100.", "dielectric-dependent r²SCAN hybrid single point of the host alone in the perfect supercell, with a search for lower electronic states, in our DFT code (576 atoms): 114 s on one H200."]}